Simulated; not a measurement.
{"formula": "Zn4AsNBr2", "space_group": "I-4", "property": "Bader charges", "method": {"name": "r²SCAN, with Bader's analysis of the density", "program": "our DFT code", "known_error": "In our tests on over 100 crystals, our DFT code's and VASP's mean charges of an element differed by 0.01 e in the median, and by about 0.3 e at most, in perchlorates, where our DFT code's match a calculation with all the electrons."}, "notes": ["A Bader charge is not an oxidation state: in a salt it's usually smaller, and in an alloy it also counts how the atoms share the space.", "Our own script averages the atoms' charges, and gives any maximum of the density on a bond between two like atoms of a non-metal or metalloid to those atoms.", "The remaining notes are on the crystal's structure and ground state.", "The gap in r²SCAN is typically 20 to 30% too narrow, by our tests."], "values": {"mean_charges_e": {"Zn": 0.87, "As": -0.74, "N": -1.48, "Br": -0.62}, "mean_basin_volumes_Å3": {"Zn": 15.1, "As": 28.1, "N": 15.5, "Br": 32.8}}, "structure": {"cell": {"a": 5.612, "c": 10.777}, "sites": [["Zn", "8g", 0.1531, 0.284, 0.1378], ["As", "2a", 0, 0, 0], ["N", "2c", 0, 0.5, 0.25], ["Br", "2b", 0, 0, 0.5], ["Br", "2d", 0, 0.5, 0.75]], "relaxed_in": "r²SCAN", "starting_structure": "a calculated one from the Open Quantum Materials Database"}, "ground_state": {"method": "r²SCAN", "program": "our DFT code", "energy_above_hull_meV_per_atom": 29, "magnetic_order": "none"}, "run_times": {"this_property": ["Our DFT code, r²SCAN single point with Bader charges (8 atoms, 245 k-points): 36 s on 4 vCPUs (Intel Xeon)."]}}